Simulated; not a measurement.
{"formula": "TmRh3C", "space_group": "Pm-3m", "property": "shifts of the vibrations at Γ with pressure", "method": {"name": "harmonic modes at Γ, from force constants by perturbation theory in r²SCAN, in cells with 2% less and more volume, with the shape and atoms relaxed", "program": "Our DFT code, with our own scripts for the modes and their slopes", "known_error": "In our only test on a metal, Sb, the slope was nearly twice the measured one, while in 14 insulators without moments, half of 62 measured slopes, all under 10 cm⁻¹ per GPa, were met within 0.4."}, "notes": ["A Grüneisen parameter is −d ln ν/d ln V, and a slope is that times the frequency over the bulk modulus, both at zero pressure and 0 K.", "In our tests, two codes' Grüneisen parameters differed by up to 0.15 for lines above 170 cm⁻¹, and mostly by up to 0.4 for those from 90 to 150, and none under 90 was compared. For a line near 90 cm⁻¹ that pressure softens fast, they were −5.9 and −4.4.", "In our tests on 20 non-magnetic metals in r²SCAN, 1.5 times the k-points along each axis changed the highest line's Grüneisen parameter by 3% or less in 18, and by 10 and 14% in the other two.", "The k-points can move a metal's low modes far: in our tests a denser mesh raised one by half in one metal, and made a large imaginary one real in another.", "Our tests of these vibrations against measurement had no crystal with a partly filled 4f shell in the core.", "The remaining notes are on the crystal's structure and ground state.", "Tm is calculated as trivalent, with its 4f electrons held in the core, so their moment and levels are left out. Its PAW file is pslibrary's, regenerated with an added f projector that was set by agreement with VASP."], "caution": "Some of these results are doubtful; see the notes after them.", "structure": {"cell": {"a": 4.122}, "sites": [["Tm", "1a", 0, 0, 0], ["Rh", "3c", 0, 0.5, 0.5], ["C", "1b", 0.5, 0.5, 0.5]], "relaxed_in": "r²SCAN", "starting_structure": "a calculated one from the Materials Project"}, "values": {"highest_mode_slope_cm-1_per_GPa": 7.3, "highest_mode_gruneisen_parameter": 4.7, "least_gruneisen_parameter_of_modes_from_50_cm-1": 0.9, "modes": [{"frequency_cm-1": 114, "symmetry": "T1u", "allowed_in": "infrared", "gruneisen_parameter": 0.9, "slope_cm-1_per_GPa": 0.5, "kinetic_energy_and_motion": "Rh 58%, Tm 30%"}, {"frequency_cm-1": 142, "symmetry": "T1u", "allowed_in": "infrared", "gruneisen_parameter": 2.3, "slope_cm-1_per_GPa": 1.5, "kinetic_energy_and_motion": "Rh 60%, Tm 35%"}, {"frequency_cm-1": 148, "symmetry": "T2u", "allowed_in": "neither Raman nor infrared", "gruneisen_parameter": 1.6, "slope_cm-1_per_GPa": 1.1, "kinetic_energy_and_motion": "Rh 100%"}, {"frequency_cm-1": 345, "symmetry": "T1u", "allowed_in": "infrared", "gruneisen_parameter": 4.7, "slope_cm-1_per_GPa": 7.3, "kinetic_energy_and_motion": "C 81%, Rh 19%; stretches Rh–C"}], "bulk_modulus_GPa": 221}, "ground_state": {"method": "r²SCAN", "program": "our DFT code", "energy_above_hull_meV_per_atom": 30, "magnetic_order_without_4f_moments": "none"}, "notes_on_the_results": {"notes": ["If it's really a metal, free electrons largely hide the infrared lines.", "A separate calculation of its harmonic spectrum, by frozen waves, found no imaginary mode at its own wavevectors."]}, "run_times": {"this_property": ["Our DFT code, r²SCAN relaxation in a fixed cell, 3 runs (5 atoms, 1,372 k-points, 1 step): 8 to 11 s each on 4 vCPUs (Intel Xeon), summing to 28 s.", "Our DFT code, r²SCAN DFPT Γ-point phonons with their ground state, 3 runs (5 atoms, 1,372 k-points): 49 s to 2.2 min each on 16 vCPUs, summing to 4.0 min.", "Together these used 65 vCPU-minutes."]}}